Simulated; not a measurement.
{"formula": "CsNiF3", "space_group": "P6_3/mmc", "property": "band gap", "method": {"name": "HSE06, without phonons or spin–orbit coupling", "program": "dft", "known_error": "In our tests on 44 magnetic insulators of 3d metals, HSE06 missed the measured gap, mostly an edge of absorption, by 0.7 eV on average, and was usually too wide."}, "notes": ["Excitations within a partly filled d shell can absorb light far below this gap.", "The remaining notes are on the crystal's structure and ground state.", "r²SCAN+U can choose the wrong magnetic order, or give one to a crystal that really has none."], "caution": "The crystal's structure or ground state is in some doubt; see the notes after the results.", "structure": {"cell": {"a": 6.24, "c": 5.216}, "sites": [["Cs", "2c", "1/3", "2/3", 0.25], ["Ni", "2a", 0, 0, 0], ["F", "6h", 0.8578, 0.7156, 0.25]], "relaxed_in": "r²SCAN+U (U = 2.4 eV on Ni)", "starting_structure": "a calculated one from the Materials Project"}, "values": {"band_gap_eV": 6.19, "gap_type": "direct", "valence_top_at": "M", "conduction_bottom_at": "M", "least_direct_gap_eV": 6.19, "sizes_of_the_largest_moments_within_atomic_spheres_μB": {"Ni": 1.75}}, "measured": ["Measured: ordered moment 2.26 μB (for Ni, neutron diffraction)."], "ground_state": {"method": "r²SCAN+U", "program": "dft", "energy_above_hull_meV_per_atom": 8, "band_gap_eV": 5.15, "magnetic_order": "ferromagnetic", "kind_of_order_is_decided_in_this_method": false}, "notes_on_the_results": {"notes": ["Both edges belong to the minority spin.", "The valence bands are as high at Γ, to within 0.01 eV.", "The remaining notes are on the crystal's structure and ground state.", "The crystal lies 8 meV per atom above another structure of this formula, one from the Materials Project in space group R-3m.", "The magnetic order is undecided, since the lowest states are too close to rank with confidence."]}, "run_times": {"this_property": ["HSE06 single point with band energies (10 atoms, 36 k-points, bands at 3 k-points, spin-polarised): 21 s on 16 vCPUs (AMD EPYC)."]}}